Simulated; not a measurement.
{"formula": "K2UTe3O12", "space_group": "R-3m", "property": "magnetic ground state among collinear orders", "method": {"name": "r²SCAN", "program": "dft", "known_error": "On compounds of Ce, Yb and the actinides in our tests, it told rightly whether a magnet has a net moment or is an antiferromagnet in 29 of 41, and gave moments to 30 of 43 that have no magnetic order. Its competing phases and elements may have used any of our builds. Put on one zero, their energies agreed within 0.13 meV per atom in nine of ten, but about one magnetic run in fifty ended in another state."}, "notes": ["The moments are spins alone, and a site's is that within a sphere whose radius is about 0.4 of its atom's shortest bond.", "The values with spin–orbit coupling rest on a further run, with no atom moved and the spins started along c. All the others leave it out. A small change in an actinide's spin doesn't show that the coupling matters little.", "A partly filled 5f shell has several states in r²SCAN, and a calculation can end in one that is up to 0.1 eV per atom above the lowest, with another gap and another ranking of the magnetic orders.", "The moments on uranium are the spins alone, without the orbital moment, which opposes the spin and is usually as large or larger. The real moments on uranium, and their order, may be quite different, or they may vanish.", "r²SCAN can give a metal moments that are too large, or that the real one lacks, and can choose the wrong order."], "caution": "Some of these results are doubtful; see the notes after them.", "values": {"magnetic_order": "antiferromagnetic", "kind_of_order_is_decided_in_this_method": false, "net_moment_μB_per_formula_unit": 0.0, "site_moments_μB": {"U": [0.94, -0.94]}, "with_spin_orbit": {"sizes_of_spin_moments_μB": {"U": 0.87}}, "without_it_on_the_same_k_points": {"sizes_of_spin_moments_μB": {"U": 0.95}}, "list_of_orders": [{"order": "the ground state's order (spins opposed in 2/3 of the U–U pairs at 7.33 Å and 1/3 at 7.60 Å)", "energy_meV_per_magnetic_atom": -4.1}, {"order": "spins opposed in 2/3 of the U–U pairs at 7.33 Å and 2/3 at 7.60 Å", "energy_meV_per_magnetic_atom": -2.7}, {"order": "parallel spins", "energy_meV_per_magnetic_atom": 0}, {"order": "spins opposed in none of the U–U pairs at 7.33 Å and all at 7.60 Å", "energy_meV_per_magnetic_atom": 2.6}]}, "structure": {"cell": {"a": 7.329, "c": 18.93}, "sites": [["K", "6c", 0, 0, 0.3939], ["U", "3a", 0, 0, 0], ["Te", "9d", 0.5, 0, 0.5], ["O", "18h", 0.1315, 0.8685, 0.184], ["O", "18h", 0.1366, 0.8634, 0.9333]], "relaxed_in": "r²SCAN", "starting_structure": "a calculated one from the Alexandria database"}, "ground_state": {"method": "r²SCAN", "program": "dft", "energy_above_hull_meV_per_atom": 42}, "notes_on_the_results": {"notes": ["By their coarse meshes of k-points, the list's energies can be several meV off.", "The magnetic order is undecided, since the lowest states are too close to rank with confidence. One of them has a net moment of 1.1 μB per formula unit, and the values are for another. Spins are opposed in 2/3 of the U–U pairs at 7.33 Å and in 1/3 at 7.60 Å. The spins form alternating (101) layers, 6.0 Å apart. With its spins parallel, the net moment is 1.15 μB per formula unit, which counts the spin outside the spheres too.", "This is the lowest state found from five collinear starts. The list's distances and energies, per U, are from rougher runs with fewer k-points, on the structure relaxed from parallel spins. With the full k-points, and relaxed only where that promised a gain, this state lies 2.1 meV per U below parallel spins. Relaxing this order promised next to no gain, so its structure is the one to which the parallel start relaxed. The list leaves out the state without moments, which lies at +521.", "The ground state's Fermi level lies about 0.8 eV above a gap of about 1.8 eV, with 4 electrons between them for every 36 atoms. r²SCAN puts the filled 5f levels of uranium too high and the empty ones too low, which can close a gap. Such salts are usually insulators, so the real crystal may well have a gap."]}}